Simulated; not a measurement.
{"formula": "SrIn2NpCl8", "space_group": "P2/m", "property": "Bader charges", "method": {"name": "r²SCAN+rVV10, with Bader's analysis of the density", "program": "our DFT code", "known_error": "In our tests on over 100 crystals, our DFT code's and VASP's mean charges of an element differed by 0.01 e in the median, and by about 0.3 e at most, in perchlorates, where our DFT code's match a calculation with all the electrons."}, "notes": ["A Bader charge is not an oxidation state: in a salt it's usually smaller, and in an alloy it also counts how the atoms share the space.", "Our own script averages the atoms' charges, and gives any maximum of the density on a bond between two like atoms of a non-metal or metalloid to those atoms.", "Electrons between the atoms, as in an electride, count as an atom's unless the density has a maximum there.", "The values leave out spin–orbit coupling.", "The remaining notes are on the crystal's structure and ground state.", "A partly filled 5f shell has several states in r²SCAN, and a calculation can end in one that is up to 0.1 eV per atom above the lowest, with another gap and another ranking of the magnetic orders. In our tests, r²SCAN's volumes for metals with moments on uranium, plutonium or americium ran from 6% too small to 15% too large.", "The ground state's moments on neptunium are the spins alone, without the orbital moments that spin–orbit coupling brings. The real moments on neptunium, and their order, may be quite different, and in many such metals they vanish.", "Without a U, r²SCAN+rVV10 can turn an insulating oxide or halide with moments into a metal.", "r²SCAN+rVV10 can give a metal moments that are too large, or that the real one lacks, and can choose the wrong order."], "caution": "The crystal's structure or ground state is in some doubt; see the notes after the results.", "structure": {"cell": {"a": 4.829, "b": 9.717, "c": 6.978, "beta": 89.99}, "sites": [["Sr", "1a", 0, 0, 0], ["In", "2l", 0.5, 0.2444, 0.5], ["Np", "1b", 0, 0.5, 0], ["Cl", "2m", 0.501, 0, 0.2496], ["Cl", "2n", 0.4966, 0.5, 0.2288], ["Cl", "4o", -0.0021, 0.2637, 0.7634]], "relaxed_in": "r²SCAN+rVV10", "starting_structure": "a calculated one from the Alexandria database"}, "values": {"mean_charges_e": {"Sr": 1.65, "In": 1.04, "Np": 2.16, "Cl": -0.73}, "mean_basin_volumes_Å3": {"Sr": 18.7, "In": 23.6, "Np": 20.3, "Cl": 29.3}}, "ground_state": {"method": "r²SCAN+rVV10", "program": "our DFT code", "energy_above_hull_meV_per_atom": 122, "magnetic_order": "ferromagnetic", "kind_of_order_is_decided_in_this_method": false}, "notes_on_the_results": {"notes": ["The basins leave out 2% of the cell, where the density is under 0.001 electrons per bohr³.", "The remaining notes are on the crystal's structure and ground state.", "The crystal's relaxation moved far from the starting structure.", "The crystal's structure is within 0.1 Å of space group Pmmm.", "The crystal's strongest bonds, judged by their lengths, formed layers before its relaxation, and now form a three-dimensional network.", "The magnetic order is undecided, since the lowest states are too close to rank with confidence.", "The magnetic order is in doubt, since the runs that ranked the orders may have filled the orbitals differently.", "The ground state's Fermi level lies about 0.3 eV below a gap of about 1.2 eV, with 1 hole between them for every 12 atoms. DFT can miss strong correlation in the 5f bands of neptunium, so the real states at the Fermi level may be quite different."]}, "run_times": {"this_property": ["Our DFT code, r²SCAN+rVV10 single point with Bader charges (12 atoms, 280 k-points, spin-polarised): 66 s on 16 vCPUs (AMD EPYC)."]}}